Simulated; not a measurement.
{"formula": "BaNiSbH2", "space_group": "P6_3/mmc", "property": "plasma frequency and Fermi velocity", "method": {"name": "r²SCAN", "program": "The DFT code and BoltzTraP2 26.3.1", "known_error": "In our tests on 28 metals, its plasma frequencies missed the measured ones by 13% in the median and were mostly too high, most of all in the magnets Fe and FeSn, at 1.7 and 2.6 times the measured."}, "notes": ["BoltzTraP2 interpolated the bands from 108 irreducible k-points. The sums over the Fermi surface are at 300 K, without spin–orbit coupling. The plasma frequency is Drude's, unscreened. All electrons are taken to have one mean free path λ, which isn't calculated. Correlations that make electrons heavier are left out."], "structure": {"cell": {"a": 4.489, "c": 9.857}, "sites": [["Ba", "2a", 0, 0, 0], ["Ni", "2c", "1/3", "2/3", 0.25], ["Sb", "2d", "1/3", "2/3", 0.75], ["H", "4f", "1/3", "2/3", 0.0942]], "relaxed_in": "r²SCAN", "starting_structure": "a calculated one, made by putting other elements into a structure from the Materials Project or the Crystallography Open Database and relaxing it with the learned potential PET-OMat"}, "values": {"plasma_frequency_eV": 3.83, "rms_fermi_velocity_1e5_m_per_s": 5.47, "resistivity_times_mean_free_path_1e-16_ohm_m2": 18.7, "lowest_plasma_frequency_eV": 3.76, "highest_plasma_frequency_eV": 3.95, "resistivity_times_mean_free_path_along_best_axis_1e-16_ohm_m2": 18.0, "resistivity_times_mean_free_path_along_worst_axis_1e-16_ohm_m2": 19.0}, "ground_state": {"method": "r²SCAN", "program": "dft", "energy_above_hull_meV_per_atom": 0, "magnetic_order": "none"}, "notes_on_the_results": {"notes": ["The plasma frequency is 3.76 eV in the ab plane and 3.95 along c, with a root mean square of 3.83. On their own k-mesh, these sums have 0.32 states per eV and atom at the Fermi level.", "The resistivity times λ is 19.0 × 10⁻¹⁶ Ω m² in the ab plane and 18.0 along c, with a harmonic mean of 18.7."]}, "run_times": {"this_property": ["r²SCAN single point with band energies (10 atoms, 324 k-points, bands at 48 k-points): 16 s on 4 vCPUs (Intel Xeon).", "r²SCAN single point with band energies, 2 runs (10 atoms, 324 k-points): 7 s (bands at 108 k-points) and 11 s (bands at 320 k-points) on 16 vCPUs (Intel Xeon).", "BoltzTraP2, band interpolation and Boltzmann transport, 2 runs (10 atoms, 6 bands): 8 s (108 irreducible k-points) and 9 s (48 irreducible k-points) on 4 vCPUs (AMD EPYC).", "Together these used 7.0 vCPU-minutes."]}}